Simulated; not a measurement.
{"material": "amorphous SiO₂/largely crystalline HfO₂ with an oxide layer of 75% Ti and 25% Ge", "family": "dipole layers between amorphous silica and largely crystalline hafnia", "design": {"dopant": "Ti", "codopant": "Ge", "share": 25}, "added_cations_1e14_per_cm2": {"Ge": 1.81, "Ti": 5.44}, "method": "Learned potentials made this structure. NEP89 quenched the two films, and PET-MAD relaxed them, and then, with every mass set to 25 u, melted the middle of the stack at 5000 K, held it at 3200 K for 4.5 ps, cooled it to 1400 K in 9 ps and then to 100 K, and relaxed it. r²SCAN at 500 eV (PAW, Γ point, dipole correction) then relaxed it for up to 12 steps, towards 0.12 eV/Å. Atoms tagged 0 stayed where the potentials put them, and those tagged 2 moved as one body. The undoped stacks' and crystalline oxides' values were calculated beforehand in the DFT code, with the same PAW files. A threshold shift is the vacuum step of a blank, which is the same stack with a layer of HfO₂, less this stack's.", "check_against_measurements": "This method missed its check: for six elements, differences between mean shifts were 0.32 V off, where 0.25 was allowed and predicting no change gives 0.44. That supports a large change's direction, and not its size. The other quantities are unchecked. No measured shift was compared for Ge. Measured with Ti alone, in other stacks: about +0.25 V for 1 nm of its oxide (Maeng et al., Applied Physics Letters 96, 082905, 2010).", "limits": "There is no silicon channel, gate metal or fixed charge, and the layer was put at the interface by hand. The potentials have no explicit long-range electrostatics. PET-MAD's energies favour large dipoles more than r²SCAN's do, so it probably exaggerates differences between layers. The slab's free faces can set its gap. The melt's height is fixed by an assumed volume for each oxide, which the added thickness mostly repeats.", "note": "This is one small glass. Its step scatters from glass to glass by 0.6 to 1.2 V, depending on the layer, so only the mean of many is a prediction. A state's shares are as the DFT code divides it among the atoms, and another division would give other shares.", "zero_of_the_shifts": "The blank only adds HfO₂ to HfO₂, which should shift nothing, yet its vacuum step lies 0.26 ± 0.05 V from that of the stack with no layer, for an unknown cause. So the zero of these shifts is unsure by about that much, and those from the blank were mostly more negative than the measured ones. This layer's mean shift is negative from the blank and positive from the stack with no layer, so the calculation doesn't show which way it moves a threshold.", "threshold_shift_of_all_cells_V": {"mean": -0.078, "standard_error": 0.054, "cells": 124, "mean_from_the_stack_with_no_layer": 0.187}, "r2SCAN": {"vacuum_step_hafnia_less_silica_eV": -1.596, "slab_gap_eV": 3.054, "highest_filled_state_shares": {"O": 0.95, "Si": 0.0, "Hf": 0.04, "Ge": 0.0, "Ti": 0.0}, "lowest_empty_state_shares": {"O": 0.17, "Si": 0.0, "Hf": 0.03, "Ge": 0.0, "Ti": 0.8}, "threshold_shift_V": -0.265, "largest_force_left_eV_per_angstrom": 0.118, "dopants": {"Ge": {"effective_coordination_number": 3.96, "oxygen_bond_angstrom": 1.759, "share_of_its_oxygens_on_Si": 0.29, "share_of_its_oxygens_on_Hf": 0.57}, "Ti": {"effective_coordination_number": 4.62, "oxygen_bond_angstrom": 1.922, "share_of_its_oxygens_on_Si": 0.15, "share_of_its_oxygens_on_Hf": 0.77}}, "Si_O_Si_bridges": 44, "oxygens_on_one_Si": 8, "O_O_bonds": 0}, "structure_from_the_learned_potentials": {"cell_angstrom": [10.5, 10.5, 29.0], "elements": "O O O O Si O Si O O O O O Si O O Si Si Si O Si Si O O O Si O Si O O Si O O O Si O O O O O Si Si O O Si O O O O O Si Si O O O O O O Si Si O Si O O O Si Si O O Si O O Si O Hf Hf O O O O O O O O O O O O Hf O O Hf Hf O O O Hf Hf O O Hf O Hf Hf O Hf Hf Hf Hf O O Hf O Hf O O O O O O O O O O Hf O O O O Hf Hf Hf Hf O O O O Hf O Hf O O Hf O O O O O Ge O Ge O Ti O Ti O Ti O O O Ti O Ti O O O O O Ti", "tags": "010011110010000101000110111100010010000011101100100010111111000110101101212112222211122112221222111211121121112222121111211121222112122222212111111111111111111111111111", "positions_angstrom": [[7.958, 3.794, 7.675], [6.229, 8.695, 10.117], [5.118, 6.359, 5.375], [9.864, 5.05, 6.124], [2.873, 9.677, 9.614], [0.85, 2.848, 9.819], [3.656, 5.114, 10.512], [6.464, 0.033, 12.046], [9.252, 0.925, 7.826], [0.346, 1.408, 5.693], [5.016, 6.01, 10.168], [6.62, 9.999, 7.689], [1.799, 3.466, 8.637], [5.679, 4.941, 7.464], [5.818, 0.955, 5.516], [8.13, 8.437, 13.912], [1.825, 1.175, 6.371], [6.383, 8.947, 11.731], [1.164, 7.209, 6.582], [4.845, 2.131, 6.066], [5.746, 4.946, 5.831], [6.572, 4.059, 9.682], [6.226, 2.444, 11.54], [1.703, 10.051, 6.376], [0.95, 1.349, 10.457], [5.146, 8.413, 12.635], [6.59, 5.515, 10.443], [6.578, 4.996, 12.016], [5.318, 7.782, 7.704], [0.31, 5.913, 7.156], [3.46, 8.271, 6.03], [4.114, 4.146, 11.752], [8.858, 8.914, 8.855], [5.643, 9.071, 8.638], [2.55, 8.692, 10.864], [2.117, 8.838, 8.455], [7.311, 4.863, 5.366], [4.976, 3.59, 5.315], [1.847, 2.175, 7.659], [2.095, 8.552, 6.856], [9.238, 7.378, 9.475], [6.934, 9.28, 14.569], [7.812, 0.797, 9.995], [9.296, 1.217, 6.197], [9.518, 9.094, 14.492], [3.17, 4.06, 9.331], [4.357, 10.012, 8.956], [9.771, 6.56, 8.181], [7.882, 6.494, 10.026], [6.4, 3.652, 8.148], [5.002, 7.804, 6.104], [8.697, 2.614, 5.621], [0.032, 7.452, 10.51], [8.28, 0.032, 5.647], [10.336, 0.26, 10.035], [8.609, 1.709, 12.368], [2.385, 6.082, 10.881], [8.998, 0.04, 9.152], [7.308, 1.272, 11.474], [1.287, 7.646, 12.849], [6.719, 10.214, 6.052], [3.318, 1.574, 5.793], [5.481, 2.404, 7.577], [0.759, 1.601, 12.047], [10.043, 2.156, 12.947], [8.514, 4.124, 6.178], [2.358, 0.653, 10.058], [6.064, 8.851, 5.427], [5.579, 3.701, 12.328], [7.832, 8.367, 12.288], [1.253, 4.799, 7.888], [1.535, 7.451, 11.254], [6.284, 2.388, 21.862], [7.757, 3.715, 17.261], [7.749, 2.386, 23.254], [2.77, 6.414, 14.843], [10.307, 5.978, 18.017], [1.031, 5.888, 21.865], [1.032, 9.393, 21.861], [1.034, 2.391, 21.871], [9.007, 9.401, 21.664], [3.796, 7.642, 23.62], [4.528, 0.656, 20.046], [9.736, 0.592, 20.023], [0.648, 8.1, 16.328], [6.602, 4.134, 23.684], [3.759, 9.402, 21.665], [6.48, 7.762, 17.961], [5.038, 6.241, 18.053], [3.794, 4.14, 23.631], [5.172, 7.636, 22.155], [7.754, 5.885, 23.253], [10.302, 4.076, 20.0], [1.357, 7.641, 23.674], [9.01, 2.389, 21.672], [5.166, 0.638, 22.154], [3.998, 5.886, 16.326], [9.618, 3.022, 17.771], [4.939, 0.332, 15.424], [10.416, 0.641, 22.156], [0.877, 0.367, 16.428], [5.01, 8.916, 14.568], [3.913, 9.251, 19.539], [6.607, 7.636, 23.68], [3.731, 5.855, 19.565], [3.163, 0.1, 16.585], [7.754, 9.39, 23.25], [3.775, 2.492, 19.395], [2.444, 9.51, 18.164], [7.246, 1.914, 18.604], [2.504, 5.888, 23.25], [6.281, 9.388, 21.865], [2.502, 2.39, 23.259], [9.041, 4.14, 23.628], [2.55, 7.56, 19.701], [1.35, 0.638, 23.683], [8.264, 8.128, 16.784], [6.63, 2.364, 16.214], [5.15, 9.42, 17.779], [2.812, 1.743, 15.323], [9.041, 0.638, 23.629], [10.249, 7.658, 20.041], [4.919, 4.074, 19.952], [8.9, 5.882, 19.509], [6.598, 0.638, 23.68], [7.808, 4.204, 19.332], [3.792, 0.641, 23.627], [1.353, 4.142, 23.685], [10.419, 7.641, 22.152], [8.963, 2.41, 19.607], [1.018, 7.794, 18.346], [10.418, 4.138, 22.16], [4.445, 3.999, 16.241], [9.008, 5.891, 21.668], [9.046, 7.642, 23.621], [3.761, 5.886, 21.668], [2.503, 9.393, 23.249], [3.759, 2.393, 21.673], [5.166, 4.135, 22.159], [0.919, 3.646, 15.903], [6.283, 5.884, 21.869], [1.086, 4.111, 18.268], [5.117, 7.704, 20.015], [4.576, 1.529, 17.597], [10.203, 3.79, 13.152], [8.084, 6.888, 14.466], [10.058, 9.292, 18.204], [1.083, 1.881, 15.59], [2.102, 2.369, 18.173], [10.269, 4.456, 14.759], [2.936, 9.093, 15.169], [4.936, 2.42, 15.476], [7.356, 9.822, 18.798], [1.534, 7.649, 14.679], [8.724, 4.462, 15.597], [8.878, 6.56, 16.044], [0.079, 6.142, 14.973], [7.772, 7.513, 19.522], [7.632, 5.816, 17.385], [6.538, 0.622, 17.511], [5.309, 7.386, 15.824], [9.625, 9.714, 16.306], [10.262, 1.603, 14.454], [8.227, 0.274, 16.586], [5.352, 3.183, 13.856], [2.447, 4.261, 19.735], [2.436, 5.814, 17.702], [8.909, 9.32, 19.633]]}, "structure_after_r2SCAN": {"cell_angstrom": [10.5, 10.5, 29.0], "elements": "O O O O Si O Si O O O O O Si O O Si Si Si O Si Si O O O Si O Si O O Si O O O Si O O O O O Si Si O O Si O O O O O Si Si O O O O O O Si Si O Si O O O Si Si O O Si O O Si O Hf Hf O O O O O O O O O O O O Hf O O Hf Hf O O O Hf Hf O O Hf O Hf Hf O Hf Hf Hf Hf O O Hf O Hf O O O O O O O O O O Hf O O O O Hf Hf Hf Hf O O O O Hf O Hf O O Hf O O O O O Ge O Ge O Ti O Ti O Ti O O O Ti O Ti O O O O O Ti", "tags": "010011110010000101000110111100010010000011101100100010111111000110101101212112222211122112221222111211121121112222121111211121222112122222212111111111111111111111111111", "positions_angstrom": [[7.958, 3.794, 7.675], [6.26, 8.684, 10.08], [5.118, 6.359, 5.375], [9.864, 5.05, 6.124], [2.881, 9.675, 9.605], [0.87, 2.844, 9.834], [3.678, 5.104, 10.462], [6.478, -0.015, 12.054], [9.252, 0.925, 7.826], [0.346, 1.408, 5.693], [5.043, 5.998, 10.148], [6.62, 9.999, 7.689], [1.799, 3.466, 8.637], [5.679, 4.941, 7.464], [5.818, 0.955, 5.516], [8.172, 8.285, 13.794], [1.825, 1.175, 6.371], [6.416, 8.909, 11.684], [1.164, 7.209, 6.582], [4.845, 2.131, 6.066], [5.746, 4.946, 5.831], [6.587, 4.043, 9.679], [6.217, 2.39, 11.47], [1.703, 10.051, 6.376], [0.972, 1.327, 10.434], [5.188, 8.286, 12.535], [6.609, 5.494, 10.438], [6.577, 4.95, 12.003], [5.318, 7.782, 7.704], [0.31, 5.913, 7.156], [3.46, 8.271, 6.03], [4.113, 4.123, 11.699], [8.858, 8.914, 8.855], [5.643, 9.071, 8.638], [2.555, 8.695, 10.855], [2.117, 8.838, 8.455], [7.311, 4.863, 5.366], [4.976, 3.59, 5.315], [1.847, 2.175, 7.659], [2.095, 8.552, 6.856], [9.234, 7.377, 9.467], [6.953, 9.057, 14.492], [7.8, 0.747, 9.969], [9.296, 1.217, 6.197], [9.543, 8.982, 14.347], [3.193, 4.05, 9.286], [4.357, 10.012, 8.956], [9.771, 6.56, 8.181], [7.893, 6.474, 10.02], [6.4, 3.652, 8.148], [5.002, 7.804, 6.104], [8.697, 2.614, 5.621], [0.047, 7.452, 10.473], [8.28, 0.032, 5.647], [10.354, 0.252, 10.003], [8.624, 1.662, 12.293], [2.406, 6.079, 10.797], [9.007, 0.029, 9.14], [7.303, 1.222, 11.441], [1.294, 7.578, 12.775], [6.719, 10.214, 6.052], [3.318, 1.574, 5.793], [5.481, 2.404, 7.577], [0.814, 1.482, 12.035], [10.065, 2.072, 12.863], [8.514, 4.124, 6.178], [2.38, 0.656, 10.02], [6.064, 8.851, 5.427], [5.573, 3.648, 12.259], [7.88, 8.323, 12.175], [1.253, 4.799, 7.888], [1.551, 7.433, 11.182], [6.227, 2.106, 21.646], [7.79, 3.478, 17.029], [7.692, 2.103, 23.039], [2.836, 6.202, 14.627], [10.294, 5.743, 17.803], [0.974, 5.606, 21.65], [0.975, 9.11, 21.646], [0.977, 2.109, 21.656], [8.95, 9.119, 21.449], [3.738, 7.36, 23.405], [4.497, 0.388, 19.837], [9.689, 0.315, 19.828], [0.66, 7.925, 16.179], [6.544, 3.851, 23.468], [3.702, 9.12, 21.45], [6.443, 7.492, 17.742], [5.046, 5.944, 17.865], [3.737, 3.858, 23.416], [5.114, 7.354, 21.94], [7.697, 5.603, 23.038], [10.277, 3.819, 19.785], [1.3, 7.358, 23.458], [8.953, 2.107, 21.457], [5.108, 0.356, 21.938], [4.004, 5.623, 16.138], [9.644, 2.746, 17.541], [4.958, 0.128, 15.276], [10.358, 0.359, 21.941], [0.866, 0.161, 16.251], [5.04, 8.694, 14.474], [3.89, 8.99, 19.334], [6.55, 7.354, 23.464], [3.709, 5.594, 19.348], [3.155, -0.119, 16.445], [7.697, 9.107, 23.035], [3.745, 2.232, 19.176], [2.394, 9.308, 18.022], [7.262, 1.651, 18.393], [2.447, 5.606, 23.035], [6.224, 9.105, 21.65], [2.445, 2.107, 23.044], [8.984, 3.858, 23.412], [2.529, 7.298, 19.503], [1.293, 0.356, 23.468], [8.288, 7.9, 16.61], [6.627, 2.159, 16.019], [5.076, 9.149, 17.549], [2.813, 1.498, 15.143], [8.984, 0.355, 23.414], [10.211, 7.391, 19.835], [4.888, 3.795, 19.741], [8.874, 5.626, 19.293], [6.541, 0.356, 23.464], [7.814, 3.936, 19.082], [3.735, 0.359, 23.412], [1.296, 3.86, 23.47], [10.362, 7.359, 21.937], [8.968, 2.143, 19.382], [1.006, 7.568, 18.173], [10.361, 3.855, 21.944], [4.367, 3.728, 16.148], [8.951, 5.609, 21.453], [8.989, 7.36, 23.406], [3.704, 5.604, 21.452], [2.446, 9.11, 23.034], [3.702, 2.111, 21.458], [5.109, 3.852, 21.944], [1.007, 3.508, 15.759], [6.226, 5.602, 21.653], [1.066, 3.891, 18.049], [5.083, 7.431, 19.802], [4.574, 1.299, 17.422], [10.271, 3.702, 12.984], [8.182, 6.716, 14.27], [10.044, 9.07, 18.042], [1.11, 1.724, 15.505], [2.071, 2.115, 17.908], [10.348, 4.299, 14.606], [2.976, 8.856, 15.078], [4.916, 2.193, 15.319], [7.293, 9.548, 18.578], [1.588, 7.445, 14.564], [8.792, 4.269, 15.419], [8.911, 6.359, 15.884], [0.146, 5.976, 14.838], [7.749, 7.256, 19.31], [7.635, 5.591, 17.181], [6.546, 0.375, 17.306], [5.361, 7.114, 15.678], [9.668, 9.535, 16.151], [10.238, 1.58, 14.398], [8.236, 0.065, 16.417], [5.334, 3.084, 13.762], [2.422, 3.998, 19.503], [2.434, 5.597, 17.495], [8.858, 9.036, 19.43]]}, "run_times": ["melt and quench of 2 cells with the learned potential PET-MAD, 64 runs (168 atoms): 2,078 to 5,121 s each on 4 vCPUs (AMD EPYC, Intel Xeon).", "r²SCAN relaxation, 128 runs (168 atoms): 101 to 669 s each on 16 vCPUs (AMD EPYC, Intel Xeon).", "HSE06 single point, 4 runs (168 atoms): 376 to 597 s each on 16 vCPUs (AMD EPYC)."]}